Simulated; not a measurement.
{"formula": "Ti6PtC4", "space_group": "Cmcm", "property": "optical response and colour of a metal", "method": {"name": "r²SCAN", "program": "dft", "known_error": "In our tests on 21 metals, its reflectance near 633 nm missed the measured one by 4 percentage points in the median, but by 19 to 28 in copper, TiN and AuAl₂, and in an earlier test by 38 in VN."}, "notes": ["The spectrum is that of independent particles, without local fields or spin–orbit coupling. The free electrons' damping isn't calculated, but taken as 0.1 eV. The transitions between bands are smeared by 0.1 eV, and their lifetimes, which would smooth peaks and dips, are left out.", "A reflectance is a flat surface's at normal incidence, and the colour is that of its mirror reflection in daylight. They and ε are means over polarisations. The film is free-standing and has that mean ε, and the sunlight is AM1.5G. The sphere is far smaller than the wavelength, and a value for a range is a mean over photon energy.", "The lowest plasmon is taken as the first energy at which ε₁ rises through zero with an ε₂ under 2, or under 5 if that zero is sharp. The strongest peak of energy loss can lie far higher. Over 8 eV ε₁ often grazes zero, so the plasmon can be many eV wide, and another zero could have counted. Its energy hasn't been tested against measurement."], "structure": {"cell": {"a": 3.1, "b": 10.36, "c": 16.447}, "sites": [["Ti", "4a", 0, 0, 0], ["Ti", "4c", 0, 0.1474, 0.25], ["Ti", "8f", 0, 0.2759, 0.577], ["Ti", "8f", 0, 0.4615, 0.1479], ["Pt", "4c", 0, 0.8364, 0.25], ["C", "8f", 0, 0.0911, 0.121], ["C", "8f", 0, 0.3611, 0.0393]], "relaxed_in": "r²SCAN", "starting_structure": "a calculated one from the Alexandria database"}, "values": {"unscreened_plasma_energy_of_free_electrons_eV": 3.02, "least_unscreened_plasma_energy_over_polarisations_eV": 1.68, "polarisation_of_plasmon_and_onset": "along a", "lowest_plasmon_eV": 11.59, "interband_onset_eV": null, "reflectance_percent": {"450 nm": 48, "550 nm": 47, "633 nm": 45, "650 nm": 45}, "permittivity_at_633_nm": {"ε1": 5.3, "ε2": 15}, "interband_ε2": {"0.5 eV": 59, "0.75 eV": 52, "1 eV": 40, "1.25 eV": 32, "1.5 eV": 18, "2 eV": 16, "3 eV": 15, "5 eV": 11}, "colour_CIELAB": {"L*": 74, "a*": 0, "b*": -1, "C*": 1}, "sunlight_absorbed_by_an_opaque_piece_percent": 45, "daylight_through_a_10_nm_film_percent": 27, "width_of_hyperbolic_range_eV": 0.0, "absorption_of_a_small_sphere_in_water_um2_per_um3": {"400 to 700 nm": 13, "700 to 1350 nm": 6.0}, "mean_interband_ε2_from_800_to_2500_nm": 39}, "ground_state": {"method": "r²SCAN", "program": "dft", "energy_above_hull_meV_per_atom": 14, "magnetic_order": "none"}, "notes_on_the_results": {"notes": ["The free electrons' plasma energy is 3.02 eV (4.2 along a, 2.7 along b and 1.7 along c). The plasmon is given for light polarised along a, where the crystal conducts best. That polarisation's ε₁ first rises through zero at 1.74 eV, but with an ε₂ of 13 that is too damped to count as a plasmon. The lowest zero that is sharp, or has little loss, is the plasmon at 11.59 eV.", "For light polarised along a, the ε₂ of the transitions between bands is already over 1 at 0.3 eV, the lowest energy that is looked at, so no onset is given. A clear window, in which it stays under 1 just above the plasmon, is looked for only where the plasmon lies under 5 eV.", "At 633 nm, depending on the polarisation, it reflects 43% along a, 46% along b and 46% along c, a contrast of 3 points.", "The absorption of a small sphere of it in water has no strong, clear peak between 0.5 and 5 eV, but rises to 46 μm² per μm³ by 5 eV. The sphere's plasmon needs ε₁ near −3.5 and a small ε₂.", "From 0.3 eV, the lowest energy that is looked at, to 1.30 eV, ε₁ is negative for one polarisation and positive for another, and that is the widest of several such stretches. But to count as hyperbolic it has to be larger in size than ε₂ in both, and no such range is 0.05 eV wide. Within that stretch it comes nearest at 1.04 eV, where ε is −22 + 40i along a, −6.6 + 39i along b and 19 + 38i along c."]}, "run_times": {"this_property": ["r²SCAN single point with independent-particle optics (22 atoms, 300 k-points, 264 bands, k·p interpolation between the k-points): 2.2 min on 16 vCPUs (AMD EPYC)."]}}